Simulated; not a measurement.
{"formula": "RbBe2(BO3)F2", "space_group": "R32", "property": "phonon spectrum", "method": {"name": "harmonic phonons by finite displacements in r²SCAN", "program": "The DFT code for the forces and phonopy 4.13 for the interpolation, with our own scripts for the force constants and sums", "known_error": "In our tests of r²SCAN on insulators without moments, the highest optical frequency at Γ, without any longitudinal shift, was typically 1.3% from the measured one (91 crystals) and the entropy at 298 K 1.2% (62), with nine in ten within about 6 and 4%, but one soft polar mode was 30% too low."}, "notes": ["The force constants are from frozen waves at 8 distinct wavevectors, on a superlattice that is at least 16 Å across.", "The LO–TO splitting is from Born charges and ε∞ found by perturbation theory with r²SCAN.", "The optical frequencies at Γ are without the shift of the longitudinal modes.", "The sums over the modes are given whether or not the crystal survives to each temperature, and leave out anharmonicity and thermal expansion.", "An instability between the calculated wavevectors could be missed, as could a weak one to a uniform strain.", "The Debye temperature is that of a Debye spectrum with the same mean frequency, and can lie far from the usual one, which rests on the sound waves.", "The dispersion's lines are in the reciprocal axes of the conventional cell, and run from Γ up to the wave that doubles the primitive cell. A point with * is interpolated, which is least sure for the lowest branches, and can make a real mode imaginary. At ζ = 0 the longitudinal modes have their shift for that direction.", "Wavevectors q are in the reciprocal axes of the conventional cell.", "The remaining notes are on the crystal's structure and ground state.", "The gap in r²SCAN is typically 20 to 30% too narrow, by our tests."], "structure": {"cell": {"a": 4.442, "c": 19.744}, "sites": [["Rb", "3a", 0, 0, 0], ["Be", "6c", 0, 0, 0.1952], ["B", "3b", 0, 0, 0.5], ["O", "9e", 0.3087, 0, 0.5], ["F", "6c", 0, 0, 0.2725]], "relaxed_in": "r²SCAN", "starting_structure": "a measured one from the Crystallography Open Database"}, "values": {"has_imaginary_modes": false, "highest_frequency_cm-1": 1414, "optical_frequencies_at_gamma_cm-1": [76, 76, 90, 137, 137, 218, 218, 347, 354, 354, 404, 593, 656, 656, 727, 745, 745, 792, 792, 860, 884, 990, 1305, 1305], "highest_longitudinal_frequency_at_gamma_cm-1": 1397, "frequencies_at_zone_boundary_cm-1": {"q = (0, 1/2, 1)": [37, 71, 101, 103, 108, 124, 206, 240, 246, 284, 338, 360, 414, 449, 486, 521, 641, 692, 755, 758, 814, 846, 848, 886, 1056, 1347, 1409], "q = (0, 0, 3/2)": [50, 50, 68, 68, 75, 91, 133, 133, 216, 216, 350, 354, 354, 404, 594, 656, 656, 726, 745, 745, 792, 792, 884, 967, 990, 1305, 1305], "q = (1/2, 0, 1/2)": [52, 55, 92, 118, 120, 138, 203, 220, 252, 284, 338, 360, 415, 448, 486, 521, 643, 694, 755, 758, 815, 841, 842, 889, 1056, 1347, 1413]}, "dispersion_cm-1": {"(ζ, 0, 0)": {"ζ = 0": [0, 0, 0, 76, 79, 90, 137, 149, 218, 223, 347, 354, 362, 404, 593, 656, 658, 727, 745, 784, 792, 860, 875, 884, 990, 1305, 1397], "ζ = 3/4": [38, 61, 68, 103, 130, 138, 165, 202, 234, 271, 304, 340, 407, 422, 510, 584, 670, 721, 755, 761, 806, 822, 872, 907, 1025, 1324, 1387], "ζ = 3/2": [37, 71, 101, 103, 108, 124, 206, 240, 246, 284, 338, 360, 414, 449, 486, 521, 641, 692, 755, 758, 814, 846, 848, 886, 1056, 1347, 1409]}, "(ζ, ζ, 0)": {"ζ = 0": [0, 0, 0, 76, 79, 90, 137, 149, 218, 223, 347, 354, 362, 404, 593, 656, 658, 727, 745, 784, 792, 860, 875, 884, 990, 1305, 1397], "ζ = 1/3*": [44, 78, 92, 111, 122, 125, 212, 234, 245, 249, 369, 370, 396, 435, 436, 619, 620, 684, 759, 768, 819, 819, 853, 854, 1067, 1385, 1386], "ζ = 1/2": [37, 71, 101, 103, 108, 124, 206, 240, 246, 284, 338, 360, 414, 449, 486, 521, 641, 692, 755, 758, 814, 846, 848, 886, 1056, 1347, 1409]}, "(0, 0, ζ)": {"ζ = 0": [0, 0, 0, 76, 76, 123, 137, 137, 218, 218, 347, 354, 354, 404, 594, 656, 656, 727, 745, 745, 792, 792, 884, 967, 990, 1305, 1305], "ζ = 3/4*": [29, 35, 42, 66, 82, 111, 133, 137, 215, 219, 350, 354, 354, 404, 594, 656, 657, 727, 743, 746, 792, 793, 884, 967, 991, 1305, 1305], "ζ = 3/2": [50, 50, 68, 68, 75, 91, 133, 133, 216, 216, 350, 354, 354, 404, 594, 656, 656, 726, 745, 745, 792, 792, 884, 967, 990, 1305, 1305]}}, "density_of_states": {"bin_width_cm-1": 100, "percent_of_modes": [13, 12, 12, 8, 9, 4, 6, 10, 14, 1, 3, 0, 0, 5, 2]}, "mean_frequency_cm-1": 521, "mean_frequency_by_element_cm-1": {"Rb": 79, "Be": 704, "B": 938, "O": 571, "F": 276}, "debye_temperature_of_the_mean_frequency_K": 1000, "widest_gap_cm-1": 238, "branch_groups": [{"branches": 10, "range_cm-1": [0, 289], "kinetic_energy_percent": {"F": 41, "Rb": 30, "O": 22}}, {"branches": 7, "range_cm-1": [301, 671], "kinetic_energy_percent": {"O": 48, "Be": 22, "F": 21}}, {"branches": 1, "range_cm-1": [684, 727], "kinetic_energy_percent": {"Be": 36, "B": 34, "O": 25}}, {"branches": 2, "range_cm-1": [743, 784], "kinetic_energy_percent": {"Be": 56, "O": 29, "B": 14}}, {"branches": 4, "range_cm-1": [792, 967], "kinetic_energy_percent": {"Be": 57, "O": 33}}, {"branches": 1, "range_cm-1": [990, 1067], "kinetic_energy_percent": {"O": 78, "Be": 21}}, {"branches": 2, "range_cm-1": [1305, 1414], "kinetic_energy_percent": {"B": 72, "O": 26}}], "zero_point_energy_meV_per_atom": 97.0, "vibrational_free_energy_meV_per_atom": {"50 K": 97, "100 K": 95, "200 K": 85, "298 K": 70, "600 K": -7, "1000 K": -159}, "vibrational_entropy_J_per_K_mol_atoms": {"50 K": 2.1, "100 K": 5.7, "200 K": 12.1, "298 K": 17.6, "600 K": 30.6, "1000 K": 42.0}, "isochoric_heat_capacity_J_per_K_mol_atoms": {"50 K": 3.6, "100 K": 7.0, "200 K": 11.9, "298 K": 15.5, "600 K": 21.1, "1000 K": 23.3}, "isochoric_specific_heat_at_298_K_J_per_g_K": 0.697, "mean_on_site_force_constant_N_per_m": {"Rb": 39, "Be": 289, "B": 685, "O": 420, "F": 127}, "rms_displacement_along_one_axis_at_298_K_Å": {"Rb": 0.142, "Be": 0.095, "B": 0.088, "O": 0.106, "F": 0.14}, "rms_displacement_along_one_axis_at_0_K_Å": {"Rb": 0.054, "Be": 0.06, "B": 0.053, "O": 0.058, "F": 0.07}, "rms_displacement_by_axis_at_298_K_Å": {"Rb": {"c": 0.17, "perpendicular to c": 0.126}, "Be": {"c": 0.124, "perpendicular to c": 0.076}, "B": {"c": 0.124, "perpendicular to c": 0.063}, "O": {"c": 0.159, "perpendicular to c": 0.064}, "F": {"c": 0.121, "perpendicular to c": 0.148}}}, "ground_state": {"method": "r²SCAN", "program": "dft", "energy_above_hull_meV_per_atom": 0, "magnetic_order": "none"}, "notes_on_the_results": {"notes": ["The zone's boundary is listed only where a wave doubles the cell. The softest mode there has 71% of its kinetic energy on Rb and 17% on F, and moves the atoms mostly along c. Rb moves furthest."]}, "run_times": {"this_property": ["r²SCAN single point, 47 runs: from 9 s (9 atoms, 128 k-points) to 24 s (18 atoms, 64 k-points) on 4 vCPUs (AMD EPYC), summing to 14 min.", "r²SCAN single point, 57 runs (36 atoms, 32 k-points): 10 to 19 s each on 16 vCPUs (AMD EPYC), summing to 13 min.", "r²SCAN DFPT permittivity and Born charges with their ground state (9 atoms, 108 k-points, further k-points of its own for the field's response): 12 s on 4 vCPUs (AMD EPYC).", "phonopy, phonon spectrum and thermal properties from given force constants (9 atoms): 4 s on 4 vCPUs (Intel Xeon).", "phonopy, phonon density of states from given force constants (9 atoms): 2 s on 4 vCPUs (Intel Xeon).", "phonopy, phonon dispersion from given force constants (9 atoms): 1 s on 4 vCPUs (Intel Xeon).", "Together these used 4.3 vCPU-hours."]}}